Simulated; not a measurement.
{"material": "amorphous Y₀.₆Si₀.₄O₁.₇ on Ga₂AsP", "family": "amorphous insulators on silicon, germanium and other cubic channels", "design": {"channel": "Ga2AsP", "host": "Y", "guest": "Si", "share": 0.4, "nitrogen": 0}, "what": "one periodic stack of amorphous Y₀.₆Si₀.₄O₁.₇ and Ga₂AsP(001), with two interfaces", "formula": "Ga48Y28As20O92P20Si19", "method": "A stack is periodic, with two abrupt interfaces on Ga₂AsP(001), and has no native oxide, interlayer, hydrogen or fixed charge. Both of the channel's faces end in Ga. The insulator has just enough extra anions to take the electrons of the faces' cut bonds. The channel is an unstrained, ordered cell of eight atoms, and not a random alloy. The insulator was melted and quenched between the faces by the learned potential PET-MAD, with every mass set to 25 u, under restraints that keep the channel whole, its back bonds free of anions, the anions apart and the film unpolarised. Then r²SCAN relaxed it for up to about eight steps at one k-point, with the channel's inner planes held, and lined up the two sides by the potentials at their atoms. The insulator's edges are medians over 6 cells of the glass alone, which PET-MAD quenched and r²SCAN relaxed. They are from PBE0 with 1/ε∞ of exact exchange, in one snapshot of PET-MAD's zero-point and 300 K vibrations. The channel's edges are HSE06's at r²SCAN's lattice, with the valence edge raised as spin–orbit coupling raises r²SCAN's. The code is our DFT code, but for the channel's lattice and spin–orbit shift and the glass's ε∞, which are VASP's.", "check_against_measurements": {"summary": "This method failed its check, against internal photoemission from one group on 12 channels and photoemission from seven groups on silicon. Between channels, a change in the insulator's conduction edge over the channel's valence edge was 0.68 eV off (root mean square), where 0.5 was allowed and predicting no change gives 0.70. A change of insulator was 0.69 eV off for electrons, against 0.64, and 0.87 for holes, against 0.92. Without silica, both were about twice as far off as predicting no change. Against internal photoemission, the conduction edges of insulators other than silica lay 0.5 eV too low on silicon, on average, and 0.5 eV too high on germanium. Barriers for holes were 0.7 eV too high on average, and Al₂O₃'s and HfO₂'s on silicon 0.9 to 2.3 eV too high. Nine of the alloy channels weren't compared, SiGe among them. The channel's gap, which the barrier for electrons subtracts, is unchecked, as are the density, the permittivity and the bonds.", "properties": {}}, "caveats": ["The potential feels no long-range field, and it sets where the ions near the interface end up, and so the interface's dipole. Melting eight pairs again in r²SCAN moved their mean barriers by up to 0.7 eV, and the standard errors leave that out.", "A stack has a gap if r²SCAN gives it over 0.3 eV at its one k-point. The others are averaged in, and the mean is unsound if they are the majority.", "By our own rule, a cell is partly crystallised if its cations' strongest Bragg peak is over half a perfect crystal's. Glassy ones have 0.15 to 0.4 of it, and some lie between.", "The hybrid's gaps of these glasses can miss those of real films by about 2 eV either way. Silica's is 9.9 eV against a measured 8.9 (Afanas'ev and Stesmans, 2000)."], "this_stack": {"electron_barrier_ev": 2.303, "hole_barrier_ev": 2.788, "r2scan_gap_at_one_k_point_ev": 2.105}, "mean_of_all_stacks": {"electron_barrier_ev": 2.243, "hole_barrier_ev": 2.848, "percent_with_a_gap": 100.0}, "partly_crystallised": false, "strongest_bragg_peak_of_the_cations": 0.161, "mean_atom_of_the_channel_faces": {"bonds_to_insulator_anions": 2.0, "bonds_to_insulator_cations": 0.0, "bonds_along_the_face": 0.0, "share_with_under_four_bonds": 0.0}, "largest_force_left_ev_angstrom": 0.09, "quench_ps": 13.8, "structure_from_learned_potential": {"lattice_angstrom": [[11.115, 0.0, 0.0], [0.0, 11.115, 0.0], [0.0, 0.0, 31.991]], "sites_fractional": [["Ga", 0.036, 0.0203, 0.44], ["Ga", 0.236, 0.2546, 0.4342], ["Ga", 0.0214, 0.5312, 0.4455], ["Ga", 0.2277, 0.7469, 0.4356], ["Ga", 0.5042, 0.023, 0.4309], ["Ga", 0.7267, 0.2399, 0.4405], ["Ga", 0.5213, 0.524, 0.4231], ["Ga", 0.7248, 0.7397, 0.4415], ["P", 0.1219, 0.393, 0.3957], ["As", 0.3709, 0.1389, 0.3886], ["P", 0.1268, 0.8835, 0.3917], ["As", 0.3689, 0.6387, 0.3876], ["P", 0.6332, 0.3754, 0.3907], ["As", 0.8775, 0.1268, 0.3989], ["P", 0.6223, 0.877, 0.3946], ["As", 0.8719, 0.6277, 0.3976], ["Ga", 0.0025, 0.2541, 0.3516], ["Ga", 0.2478, 0.0035, 0.347], ["Ga", 0.002, 0.7511, 0.3501], ["Ga", 0.2456, 0.5023, 0.3476], ["Ga", 0.5078, 0.2548, 0.3466], ["Ga", 0.7497, 0.0022, 0.3509], ["Ga", 0.5068, 0.7576, 0.3471], ["Ga", 0.7531, 0.504, 0.3485], ["P", 0.125, 0.125, 0.304], ["As", 0.375, 0.375, 0.304], ["P", 0.125, 0.625, 0.304], ["As", 0.375, 0.875, 0.304], ["P", 0.625, 0.125, 0.304], ["As", 0.875, 0.375, 0.304], ["P", 0.625, 0.625, 0.304], ["As", 0.875, 0.875, 0.304], ["Ga", 0.0044, 0.0, 0.2606], ["Ga", 0.2456, 0.25, 0.2606], ["Ga", 0.0044, 0.5, 0.2606], ["Ga", 0.2456, 0.75, 0.2606], ["Ga", 0.5044, 0.0, 0.2606], ["Ga", 0.7456, 0.25, 0.2606], ["Ga", 0.5044, 0.5, 0.2606], ["Ga", 0.7456, 0.75, 0.2606], ["P", 0.125, 0.375, 0.2172], ["As", 0.375, 0.125, 0.2172], ["P", 0.125, 0.875, 0.2172], ["As", 0.375, 0.625, 0.2172], ["P", 0.625, 0.375, 0.2172], ["As", 0.875, 0.125, 0.2172], ["P", 0.625, 0.875, 0.2172], ["As", 0.875, 0.625, 0.2172], ["Ga", 0.0044, 0.25, 0.1737], ["Ga", 0.2456, 0.0, 0.1737], ["Ga", 0.0044, 0.75, 0.1737], ["Ga", 0.2456, 0.5, 0.1737], ["Ga", 0.5044, 0.25, 0.1737], ["Ga", 0.7456, 0.0, 0.1737], ["Ga", 0.5044, 0.75, 0.1737], ["Ga", 0.7456, 0.5, 0.1737], ["P", 0.125, 0.125, 0.1303], ["As", 0.375, 0.375, 0.1303], ["P", 0.125, 0.625, 0.1303], ["As", 0.375, 0.875, 0.1303], ["P", 0.625, 0.125, 0.1303], ["As", 0.875, 0.375, 0.1303], ["P", 0.625, 0.625, 0.1303], ["As", 0.875, 0.875, 0.1303], ["Ga", 0.0024, 0.0001, 0.0888], ["Ga", 0.2492, 0.2492, 0.0853], ["Ga", 0.0077, 0.4957, 0.087], ["Ga", 0.2489, 0.752, 0.0871], ["Ga", 0.5021, 0.9999, 0.0851], ["Ga", 0.7445, 0.2516, 0.088], ["Ga", 0.5086, 0.4981, 0.0851], ["Ga", 0.7489, 0.75, 0.0874], ["P", 0.1265, 0.3735, 0.0404], ["As", 0.379, 0.1277, 0.0387], ["P", 0.1202, 0.8761, 0.0463], ["As", 0.3877, 0.6366, 0.0428], ["P", 0.6299, 0.3671, 0.0411], ["As", 0.8713, 0.1236, 0.047], ["P", 0.635, 0.8779, 0.042], ["As", 0.8816, 0.6252, 0.0446], ["Ga", 0.0022, 0.2309, 0.0016], ["Ga", 0.2184, 0.0166, 0.0039], ["Ga", 0.0222, 0.7385, 0.0015], ["Ga", 0.2381, 0.5281, 0.0047], ["Ga", 0.5237, 0.2377, 0.9918], ["Ga", 0.7368, 0.0214, 0.9988], ["Ga", 0.547, 0.732, 0.9985], ["Ga", 0.7535, 0.499, 0.0022], ["O", 0.1373, 0.786, 0.8705], ["O", 0.5374, 0.2526, 0.5967], ["O", 0.3771, 0.1105, 0.7893], ["O", 0.5268, 0.6318, 0.5739], ["Si", 0.6248, 0.2897, 0.8524], ["O", 0.1409, 0.1386, 0.4571], ["Y", 0.8886, 0.3348, 0.5351], ["O", 0.0958, 0.11, 0.9766], ["O", 0.6511, 0.3349, 0.9002], ["O", 0.3122, 0.501, 0.9549], ["O", 0.7366, 0.345, 0.8243], ["O", 0.3182, 0.8838, 0.8185], ["Si", 0.924, 0.8576, 0.7295], ["Si", 0.3766, 0.4028, 0.5038], ["O", 0.1118, 0.4637, 0.728], ["Y", 0.4568, 0.6477, 0.5082], ["O", 0.0615, 0.8971, 0.727], ["Y", 0.2188, 0.9644, 0.7569], ["O", 0.5808, 0.8096, 0.9461], ["O", 0.1818, 0.2954, 0.8592], ["O", 0.1426, 0.6464, 0.9801], ["O", 0.6414, 0.1357, 0.9719], ["O", 0.6358, 0.1413, 0.8559], ["O", 0.3678, 0.1612, 0.5522], ["Y", 0.5051, 0.4832, 0.9127], ["O", 0.7019, 0.4975, 0.6443], ["O", 0.1052, 0.6689, 0.4646], ["Si", 0.9419, 0.4024, 0.9298], ["O", 0.8173, 0.7425, 0.8655], ["O", 0.7942, 0.7945, 0.4899], ["Si", 0.7019, 0.0252, 0.7381], ["Y", 0.6691, 0.1165, 0.6263], ["O", 0.9602, 0.2973, 0.8034], ["O", 0.3272, 0.7878, 0.4812], ["Y", 0.6989, 0.8776, 0.5465], ["Si", 0.4953, 0.8055, 0.9045], ["O", 0.1184, 0.5399, 0.8562], ["O", 0.322, 0.4639, 0.8788], ["O", 0.8385, 0.972, 0.7449], ["O", 0.1631, 0.6541, 0.7778], ["O", 0.9471, 0.0988, 0.8829], ["O", 0.873, 0.8225, 0.6823], ["O", 0.6119, 0.9664, 0.7714], ["O", 0.5625, 0.3697, 0.7383], ["O", 0.9041, 0.3732, 0.8812], ["Si", 0.4914, 0.7352, 0.6081], ["Y", 0.9871, 0.7888, 0.5153], ["O", 0.2527, 0.436, 0.7957], ["O", 0.2901, 0.2715, 0.6186], ["Y", 0.502, 0.0006, 0.8234], ["O", 0.2422, 0.9245, 0.9549], ["O", 0.897, 0.5238, 0.8142], ["O", 0.504, 0.3759, 0.5265], ["O", 0.5831, 0.8173, 0.8625], ["Si", 0.2118, 0.5349, 0.7559], ["O", 0.6468, 0.6102, 0.8901], ["Si", 0.8751, 0.388, 0.8307], ["O", 0.4988, 0.3376, 0.8353], ["O", 0.3144, 0.5046, 0.5334], ["O", 0.6422, 0.6039, 0.9779], ["O", 0.8813, 0.8413, 0.5717], ["Y", 0.5576, 0.1789, 0.5207], ["Y", 0.0646, 0.1531, 0.832], ["O", 0.333, 0.1374, 0.9329], ["O", 0.3314, 0.5375, 0.7268], ["Y", 0.1269, 0.5127, 0.5527], ["Y", 0.9695, 0.9154, 0.6261], ["Si", 0.379, 0.9016, 0.5104], ["Si", 0.4013, 0.1947, 0.6002], ["Si", 0.2106, 0.1781, 0.7081], ["O", 0.4197, 0.0152, 0.4819], ["O", 0.1269, 0.7117, 0.5621], ["O", 0.601, 0.6344, 0.4591], ["Si", 0.7811, 0.3755, 0.6451], ["O", 0.1143, 0.047, 0.6042], ["O", 0.9059, 0.7445, 0.7628], ["O", 0.8655, 0.0799, 0.6315], ["O", 0.0099, 0.1941, 0.5447], ["O", 0.1106, 0.2433, 0.6784], ["Si", 0.1973, 0.8979, 0.8454], ["O", 0.8251, 0.0004, 0.9504], ["O", 0.658, 0.6663, 0.7175], ["O", 0.255, 0.0454, 0.6938], ["O", 0.0432, 0.9545, 0.4928], ["O", 0.6559, 0.651, 0.8067], ["O", 0.3149, 0.2781, 0.7136], ["Si", 0.6799, 0.7016, 0.8515], ["Y", 0.7774, 0.5909, 0.7608], ["Y", 0.9857, 0.3191, 0.7293], ["O", 0.6672, 0.0614, 0.5588], ["O", 0.6589, 0.9972, 0.6899], ["O", 0.1495, 0.8122, 0.637], ["Y", 0.2122, 0.6254, 0.9132], ["O", 0.4398, 0.0745, 0.6269], ["O", 0.4993, 0.7033, 0.6572], ["Y", 0.5134, 0.5451, 0.6993], ["O", 0.4399, 0.457, 0.6465], ["O", 0.9536, 0.7891, 0.9521], ["O", 0.7384, 0.2887, 0.4945], ["O", 0.4561, 0.3322, 0.9532], ["Y", 0.7687, 0.1629, 0.9133], ["O", 0.9121, 0.3579, 0.665], ["O", 0.773, 0.3149, 0.5982], ["O", 0.3473, 0.7693, 0.6002], ["O", 0.9032, 0.28, 0.9563], ["O", 0.7081, 0.1721, 0.7462], ["O", 0.1362, 0.16, 0.7536], ["O", 0.2078, 0.5734, 0.6196], ["Y", 0.0148, 0.6853, 0.8206], ["Y", 0.5616, 0.444, 0.5963], ["Y", 0.263, 0.3185, 0.9286], ["O", 0.5998, 0.8372, 0.6068], ["Y", 0.2763, 0.9679, 0.6246], ["O", 0.0838, 0.4223, 0.9351], ["Si", 0.2136, 0.4338, 0.8456], ["O", 0.5039, 0.8365, 0.5261], ["O", 0.6931, 0.2806, 0.6746], ["O", 0.4256, 0.9372, 0.8991], ["Y", 0.0079, 0.2181, 0.6164], ["Y", 0.1725, 0.1048, 0.5267], ["O", 0.2812, 0.9388, 0.5448], ["O", 0.0149, 0.4012, 0.5857], ["O", 0.2902, 0.2953, 0.4883], ["O", 0.4092, 0.4869, 0.4637], ["Si", 0.2049, 0.7125, 0.6061], ["Si", 0.6873, 0.3043, 0.726], ["O", 0.9904, 0.4785, 0.4993], ["Y", 0.0108, 0.9728, 0.9294], ["Y", 0.7822, 0.7003, 0.9332], ["Si", 0.3081, 0.005, 0.919], ["O", 0.0976, 0.956, 0.8139], ["O", 0.8534, 0.5081, 0.9503], ["O", 0.6102, 0.1278, 0.4551], ["O", 0.7967, 0.3948, 0.7383], ["Y", 0.2554, 0.4176, 0.6629], ["O", 0.4037, 0.6945, 0.907], ["Y", 0.4047, 0.2958, 0.7755], ["Y", 0.6735, 0.8047, 0.6733], ["O", 0.2047, 0.0086, 0.8811]]}, "structure_after_r2scan": {"lattice_angstrom": [[11.115, 0.0, 0.0], [0.0, 11.115, 0.0], [0.0, 0.0, 31.991]], "sites_fractional": [["Ga", 0.0322, 0.0072, 0.4385], ["Ga", 0.2289, 0.2449, 0.4346], ["Ga", 0.0187, 0.5194, 0.4434], ["Ga", 0.2264, 0.7368, 0.4337], ["Ga", 0.5003, 0.0118, 0.4288], ["Ga", 0.7223, 0.2314, 0.4389], ["Ga", 0.5193, 0.5148, 0.4213], ["Ga", 0.7224, 0.7299, 0.4399], ["P", 0.12, 0.3843, 0.3945], ["As", 0.3673, 0.1344, 0.3887], ["P", 0.1266, 0.8762, 0.3902], ["As", 0.3681, 0.6318, 0.3866], ["P", 0.633, 0.3694, 0.3892], ["As", 0.8762, 0.1209, 0.3983], ["P", 0.6216, 0.8706, 0.3933], ["As", 0.8708, 0.6218, 0.3963], ["Ga", 0.0004, 0.2494, 0.351], ["Ga", 0.2453, 0.0009, 0.3467], ["Ga", 0.0001, 0.7473, 0.3495], ["Ga", 0.2426, 0.4979, 0.3472], ["Ga", 0.5047, 0.251, 0.3466], ["Ga", 0.7474, 0.9999, 0.3505], ["Ga", 0.5047, 0.7537, 0.3466], ["Ga", 0.7505, 0.5015, 0.3478], ["P", 0.125, 0.125, 0.304], ["As", 0.375, 0.375, 0.304], ["P", 0.125, 0.625, 0.304], ["As", 0.375, 0.875, 0.304], ["P", 0.625, 0.125, 0.304], ["As", 0.875, 0.375, 0.304], ["P", 0.625, 0.625, 0.304], ["As", 0.875, 0.875, 0.304], ["Ga", 0.0044, 0.0, 0.2606], ["Ga", 0.2456, 0.25, 0.2606], ["Ga", 0.0044, 0.5, 0.2606], ["Ga", 0.2456, 0.75, 0.2606], ["Ga", 0.5044, 0.0, 0.2606], ["Ga", 0.7456, 0.25, 0.2606], ["Ga", 0.5044, 0.5, 0.2606], ["Ga", 0.7456, 0.75, 0.2606], ["P", 0.125, 0.375, 0.2172], ["As", 0.375, 0.125, 0.2172], ["P", 0.125, 0.875, 0.2172], ["As", 0.375, 0.625, 0.2172], ["P", 0.625, 0.375, 0.2172], ["As", 0.875, 0.125, 0.2172], ["P", 0.625, 0.875, 0.2172], ["As", 0.875, 0.625, 0.2172], ["Ga", 0.0044, 0.25, 0.1737], ["Ga", 0.2456, 0.0, 0.1737], ["Ga", 0.0044, 0.75, 0.1737], ["Ga", 0.2456, 0.5, 0.1737], ["Ga", 0.5044, 0.25, 0.1737], ["Ga", 0.7456, 0.0, 0.1737], ["Ga", 0.5044, 0.75, 0.1737], ["Ga", 0.7456, 0.5, 0.1737], ["P", 0.125, 0.125, 0.1303], ["As", 0.375, 0.375, 0.1303], ["P", 0.125, 0.625, 0.1303], ["As", 0.375, 0.875, 0.1303], ["P", 0.625, 0.125, 0.1303], ["As", 0.875, 0.375, 0.1303], ["P", 0.625, 0.625, 0.1303], ["As", 0.875, 0.875, 0.1303], ["Ga", 0.0031, 0.999, 0.0885], ["Ga", 0.2487, 0.2482, 0.0849], ["Ga", 0.0082, 0.4955, 0.0869], ["Ga", 0.2489, 0.7511, 0.0863], ["Ga", 0.5025, 0.9988, 0.0851], ["Ga", 0.7448, 0.2507, 0.0877], ["Ga", 0.5079, 0.4985, 0.085], ["Ga", 0.749, 0.7491, 0.0867], ["P", 0.1246, 0.3717, 0.0401], ["As", 0.3771, 0.1238, 0.0382], ["P", 0.1178, 0.8739, 0.0447], ["As", 0.3856, 0.6333, 0.0413], ["P", 0.6275, 0.3652, 0.0408], ["As", 0.8711, 0.1212, 0.0465], ["P", 0.6323, 0.8755, 0.0415], ["As", 0.8824, 0.6234, 0.0438], ["Ga", 0.0006, 0.2299, 0.0008], ["Ga", 0.2167, 0.0151, 0.0024], ["Ga", 0.0213, 0.7337, 0.9988], ["Ga", 0.2367, 0.5228, 0.0028], ["Ga", 0.5216, 0.2326, 0.9919], ["Ga", 0.7346, 0.0189, 0.9989], ["Ga", 0.5436, 0.7296, 0.9974], ["Ga", 0.7527, 0.4967, 0.0023], ["O", 0.1291, 0.7593, 0.8663], ["O", 0.5294, 0.2276, 0.5944], ["O", 0.3678, 0.0818, 0.7837], ["O", 0.5316, 0.6138, 0.5713], ["Si", 0.6128, 0.2677, 0.8489], ["O", 0.1374, 0.1244, 0.4561], ["Y", 0.8818, 0.3223, 0.533], ["O", 0.1011, 0.1167, 0.9745], ["O", 0.6324, 0.3196, 0.8963], ["O", 0.304, 0.4862, 0.9527], ["O", 0.7284, 0.3227, 0.8221], ["O", 0.3075, 0.8621, 0.8161], ["Si", 0.9142, 0.8276, 0.727], ["Si", 0.3742, 0.3906, 0.5022], ["O", 0.1047, 0.4328, 0.7243], ["Y", 0.4556, 0.6345, 0.5065], ["O", 0.0513, 0.8689, 0.7244], ["Y", 0.2102, 0.9386, 0.7544], ["O", 0.5681, 0.7995, 0.9439], ["O", 0.1719, 0.2717, 0.8574], ["O", 0.1402, 0.6393, 0.9777], ["O", 0.6404, 0.1332, 0.9717], ["O", 0.6284, 0.1204, 0.8545], ["O", 0.3622, 0.1415, 0.5475], ["Y", 0.4918, 0.4688, 0.9119], ["O", 0.6849, 0.4717, 0.6463], ["O", 0.102, 0.6576, 0.4608], ["Si", 0.9338, 0.3927, 0.9278], ["O", 0.8049, 0.7233, 0.8635], ["O", 0.7914, 0.7793, 0.4887], ["Si", 0.6925, 0.9973, 0.7365], ["Y", 0.6517, 0.0831, 0.6251], ["O", 0.952, 0.2738, 0.8018], ["O", 0.3275, 0.7739, 0.4787], ["Y", 0.697, 0.8559, 0.5459], ["Si", 0.4833, 0.7869, 0.9024], ["O", 0.1123, 0.5156, 0.8516], ["O", 0.3143, 0.4391, 0.8765], ["O", 0.8276, 0.9408, 0.7423], ["O", 0.1559, 0.6256, 0.7725], ["O", 0.9393, 0.085, 0.8819], ["O", 0.8632, 0.7936, 0.6796], ["O", 0.6031, 0.9422, 0.7705], ["O", 0.5525, 0.3377, 0.7332], ["O", 0.8914, 0.3553, 0.88], ["Si", 0.4878, 0.7141, 0.6057], ["Y", 0.9847, 0.7677, 0.5132], ["O", 0.2444, 0.4078, 0.7926], ["O", 0.279, 0.2437, 0.6141], ["Y", 0.492, 0.9809, 0.8216], ["O", 0.2326, 0.9204, 0.9537], ["O", 0.8893, 0.4998, 0.8117], ["O", 0.4995, 0.3535, 0.524], ["O", 0.5699, 0.796, 0.8601], ["Si", 0.2047, 0.5042, 0.7522], ["O", 0.6356, 0.5951, 0.8913], ["Si", 0.8668, 0.365, 0.829], ["O", 0.4898, 0.3066, 0.8276], ["O", 0.3205, 0.4955, 0.5325], ["O", 0.644, 0.6046, 0.9793], ["O", 0.8789, 0.8157, 0.5699], ["Y", 0.5548, 0.1584, 0.5187], ["Y", 0.0555, 0.1293, 0.8305], ["O", 0.3303, 0.1243, 0.9254], ["O", 0.3242, 0.5039, 0.7229], ["Y", 0.1288, 0.4841, 0.5496], ["Y", 0.9599, 0.89, 0.6249], ["Si", 0.3764, 0.8869, 0.5089], ["Si", 0.3928, 0.1705, 0.596], ["Si", 0.1982, 0.1493, 0.7038], ["O", 0.4202, 0.9992, 0.4801], ["O", 0.1258, 0.6838, 0.5576], ["O", 0.5993, 0.6244, 0.457], ["Si", 0.7691, 0.3528, 0.6432], ["O", 0.1018, 0.0228, 0.6001], ["O", 0.8947, 0.7136, 0.7594], ["O", 0.8509, 0.0536, 0.6281], ["O", 0.9939, 0.1726, 0.5416], ["O", 0.097, 0.2132, 0.6745], ["Si", 0.1865, 0.8746, 0.8429], ["O", 0.8211, 0.9955, 0.9506], ["O", 0.6431, 0.6389, 0.7172], ["O", 0.2418, 0.0159, 0.6897], ["O", 0.0392, 0.9354, 0.4904], ["O", 0.6431, 0.622, 0.8072], ["O", 0.3047, 0.247, 0.7078], ["Si", 0.6679, 0.6802, 0.851], ["Y", 0.7616, 0.5623, 0.7606], ["Y", 0.9761, 0.2919, 0.7263], ["O", 0.6608, 0.0385, 0.5567], ["O", 0.6462, 0.9691, 0.6886], ["O", 0.1416, 0.787, 0.6321], ["Y", 0.1992, 0.6031, 0.9102], ["O", 0.4294, 0.0483, 0.6222], ["O", 0.4924, 0.6758, 0.6541], ["Y", 0.507, 0.5131, 0.6947], ["O", 0.4286, 0.4302, 0.6413], ["O", 0.95, 0.7823, 0.9495], ["O", 0.7329, 0.274, 0.4932], ["O", 0.4459, 0.3194, 0.9533], ["Y", 0.7607, 0.1537, 0.9119], ["O", 0.9014, 0.3329, 0.6616], ["O", 0.7615, 0.3099, 0.5941], ["O", 0.3432, 0.7449, 0.5967], ["O", 0.8992, 0.2718, 0.9553], ["O", 0.7037, 0.1442, 0.7431], ["O", 0.1263, 0.1337, 0.7496], ["O", 0.2021, 0.5487, 0.6163], ["Y", 0.0108, 0.659, 0.8159], ["Y", 0.5557, 0.4201, 0.5928], ["Y", 0.2524, 0.3005, 0.9286], ["O", 0.5944, 0.8186, 0.6065], ["Y", 0.2648, 0.9445, 0.6212], ["O", 0.0759, 0.4168, 0.9312], ["Si", 0.2068, 0.408, 0.8429], ["O", 0.4996, 0.8215, 0.5258], ["O", 0.6861, 0.2498, 0.6708], ["O", 0.412, 0.917, 0.8956], ["Y", 0.9933, 0.1924, 0.6131], ["Y", 0.1587, 0.083, 0.526], ["O", 0.2749, 0.9206, 0.5424], ["O", 0.0146, 0.376, 0.5833], ["O", 0.2717, 0.2953, 0.4886], ["O", 0.4093, 0.4714, 0.4616], ["Si", 0.2006, 0.687, 0.6021], ["Si", 0.6795, 0.275, 0.7225], ["O", 0.9867, 0.4661, 0.4973], ["Y", 0.0052, 0.9686, 0.9305], ["Y", 0.7771, 0.6909, 0.9314], ["Si", 0.2985, 0.9907, 0.9155], ["O", 0.0874, 0.9327, 0.811], ["O", 0.8474, 0.4999, 0.9482], ["O", 0.6037, 0.1212, 0.4514], ["O", 0.7864, 0.368, 0.7349], ["Y", 0.2452, 0.3903, 0.659], ["O", 0.3922, 0.6756, 0.9051], ["Y", 0.3929, 0.2674, 0.7699], ["Y", 0.6638, 0.7757, 0.6731], ["O", 0.192, 0.9862, 0.8784]]}, "definitions": "The barrier for holes is the channel's valence edge less the insulator's, and that for electrons is the insulator's conduction edge less the channel's. By our own rule, the glass's valence edge passes over one filled level for every 20 anions, which in oxides usually puts it 0.2 to 0.7 eV under the highest, and with nitrogen can put it further. Its conduction edge passes over up to as many empty levels that are spread over fewer than ten atoms.", "run_times": ["r²SCAN and HSE06 on the channel's crystal in our DFT code (8 atoms): 49 s on 16 vCPUs (AMD EPYC).", "melt, quench and vibrations of the glass with PET-MAD, 6 runs (108 atoms): 786 to 2,354 s each on 4 vCPUs (AMD EPYC, Intel Xeon).", "r²SCAN relaxation of the glass in our DFT code, 6 runs (108 atoms): 112 to 362 s each on 16 vCPUs (AMD EPYC, Intel Xeon).", "levels of the glass in our DFT code, once with HSE06 and twice with dielectric-dependent PBE0, 6 runs (108 atoms): 221 to 355 s each on 16 vCPUs (AMD EPYC, Intel Xeon).", "melt and quench of the insulator on the channel with PET-MAD, 10 runs (227 atoms): 873 to 2,017 s each on 16 vCPUs (AMD EPYC).", "r²SCAN relaxation of the stack in our DFT code, 10 runs (227 atoms): 156 to 413 s each on 16 vCPUs (AMD EPYC, Intel Xeon)."]}